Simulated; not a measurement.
{"formula": "Ge", "space_group": "Fd-3m", "property": "a dopant's or impurity's charge states, levels and formation energy", "of": {"defect": "Y on Ge's site"}, "series": ["Guests on Ge's site in Ge (Fd-3m)", "Y on Ge's site in different crystals"], "results": {"r²SCAN": {"method": {"name": "r²SCAN supercell at one k-point, searched from several starting structures in PBEsol, corrected for its size, and set against HSE06's band edges, with the energies of the states that are stable or nearly so from a larger supercell of 128 atoms at four k-points", "program": "VASP 6.6.1 for the supercells and the alignment of the band edges, and our DFT code for the host's permittivities, gap in HSE06 and competing phases, with our own scripts for the search, the relaxations and the size correction", "known_error": "As it's run here, 23 levels of single acceptors were 0.20 eV from measured ones on average, or 48% of their mean depth, and mostly too deep. It gave no value for 1 more, which may be the harder ones. For impurities of all sorts it missed our pass mark in Ge, since it lacked over a fifth of the levels and it often mistook the change from one guest to another: 29 levels were 24% of the gap off on average, and mostly too high. The tests of the method as it's run here weren't blind: the calculation, and our rules for which values count, were refined after results on those cases had been seen, though nothing was fitted to them. With earlier builds and no larger supercell, a blind test missed our pass mark on 15 acceptors, whose depths were 0.20 eV from measured ones on average (75% of the mean depth), and mostly too large. Formation energies were checked only for 8 interstitial 3d metals in Si, and were 0.43 eV (16%) from measured ones on average, and mostly too low.", "formation_energies": "They are VASP's, all lowered by 0.05 eV, which is our DFT code's difference from it on single points at a charge of −1, each with its own elements. That is because VASP's PAW files here are lighter."}, "values": {"host_band_gap_in_HSE06_eV": 0.76, "stable_charges": [1, -1], "further_charges_may_be_stable": true, "transition_levels": [{"charges": "+1/-1", "above_valence_band_eV": 0.05, "below_conduction_band_eV": 0.71}], "formation_energy_with_fermi_level_at_valence_band_top_eV": {"+1": 3.56, "-1": 3.66}, "formation_energy_with_fermi_level_in_mid_gap_eV": 3.28, "growth_for_these_energies": {"favours_the_defect": "most", "chemical_potentials_from_elements_at_0_K_eV": {"Y": -2.07, "Ge": 0.0}, "in_equilibrium_with": ["solid Y₃Ge₅ from the Materials Project"]}}, "bader_charges": {"method": "Bader's partition of r²SCAN's density in our DFT code, on VASP's structures and spins, in units of e. They are usually much smaller than formal charges.", "by_the_cell's_charge": {"+1": {"guest": 1.66, "atom_that_it_replaces": 0.0, "nearest_neighbours": [{"element": "Ge", "count": 4, "mean_charge": -0.26, "in_the_perfect_crystal": 0.0}]}, "−1": {"guest": 1.7, "atom_that_it_replaces": 0.0, "nearest_neighbours": [{"element": "Ge", "count": 7, "mean_charge": -0.26, "in_the_perfect_crystal": 0.0}]}}}, "second_code": {"method": "Our DFT code repeated the stable states in r²SCAN as single points on VASP's structures and spins, with its own PAW files and its own energies of the elements. It then searched each for a lower electronic state, with the spin free and the atoms held. The structures, the band edges, any change in a larger supercell and any hydrogen-like estimate are taken from the first calculation, so those aren't checked.", "levels_above_valence_band": {"(+1/−1)": {"VASP_eV": 0.05, "dft_eV": 0.04, "difference_as_percent_of_the_gap": -0.5}}, "formation_energy_from_the_elements_in_mid_gap": {"VASP_eV": 1.26, "dft_eV": 1.21, "difference_as_percent": -3.7}, "search_by_charge": {"+1": "It found no state more than 0.05 eV lower.", "−1": "It found no state more than 0.05 eV lower."}}}, "HSE06": {"method": {"name": "HSE06 supercell at one k-point, with the atoms relaxed from where r²SCAN left them after a search in PBEsol, and corrected for its size, with r²SCAN's changes of energy in a larger supercell of 128 atoms at four k-points", "program": "Our DFT code, after the semilocal runs in VASP 6.6.1, with our own scripts for the search, the relaxations and the size correction", "known_error": "As it's run here, 22 levels of single acceptors were 0.12 eV from measured ones on average, or 29% of their mean depth. It gave no value for 2 more, which may be the harder ones. For impurities of all sorts it missed our pass mark in Ge, since it lacked over a fifth of the levels and it often mistook the change from one guest to another: 30 levels were 24% of the gap off on average, and mostly too high. The tests of the method as it's run here weren't blind: the calculation, and our rules for which values count, were refined after results on those cases had been seen, though nothing was fitted to them."}, "values": {"host_band_gap_eV": 0.76, "transition_levels": [{"charges": "0/-1", "above_valence_band_eV": 0.07, "below_conduction_band_eV": 0.69, "doubt": "Its hole may be widely spread, which in so small a cell makes it too deep"}]}}, "DD-RSH-CAM": {"method": {"name": "DD-RSH-CAM supercell at one k-point, with the atoms relaxed from where r²SCAN left them after a search in PBEsol, and corrected for its size, with r²SCAN's changes of energy in a larger supercell of 128 atoms at four k-points", "program": "Our DFT code, after the semilocal runs in VASP 6.6.1, with our own scripts for the search, the relaxations and the size correction", "known_error": "As it's run here, 20 levels of single acceptors were 0.53 eV from measured ones on average, or 122% of their mean depth, and mostly too deep. We count that as a miss. It gave no value for 4 more, which may be the harder ones. For impurities of all sorts it missed our pass mark in Ge, since it lacked over a fifth of the levels and it often mistook the change from one guest to another: 30 levels were 23% of the gap off on average, and mostly too high. The tests of the method as it's run here weren't blind: the calculation, and our rules for which values count, were refined after results on those cases had been seen, though nothing was fitted to them."}, "values": {"host_band_gap_eV": 0.71, "stable_charges": [0, -1], "transition_levels": [{"charges": "0/-1", "above_valence_band_eV": 0.04, "below_conduction_band_eV": 0.67, "doubt": "Its hole may be widely spread, which in so small a cell makes it too deep"}]}}}, "formation_energy_from_the_elements_in_mid_gap": {"about": "The guest comes from its element at 0 K, and any atom that it replaces returns to its own, so no compound limits their chemical potentials. The Fermi level is in the middle of HSE06's gap, and each method has its own lowest charge there. The elements have r²SCAN's structures and magnetic orders in each method, but for weak moments and moves worth under 0.05 eV, and any change that r²SCAN found in a larger supercell is added in each. Unless it's noted otherwise, the r²SCAN and rev-vdW-DF2 values are VASP's, shifted by our DFT code's difference from it on single points in r²SCAN. The HSE06 value comes from the same code and supercells as its levels, with no dispersion forces. The rev-vdW-DF2 value comes from single points in VASP on r²SCAN's structures and spins, at each charge within 0.5 eV of the lowest in r²SCAN. HSE06's and rev-vdW-DF2's formation energies haven't been checked against measurements. HSE06's value rests on elemental Y, and a hybrid is poorly suited to a metal with partly filled d bands.", "r²SCAN": {"program": "VASP, shifted towards our DFT code", "charge": -1, "energy_eV": 1.21}, "HSE06": {"program": "our DFT code", "charge": -1, "energy_eV": 1.31, "by_charge_with_fermi_level_at_valence_band_top_eV": {"0": 1.62, "−1": 1.69}}, "rev-vdW-DF2": {"program": "VASP, shifted towards our DFT code", "charge": -1, "energy_eV": 0.74}, "agreement": {"on_the_sign": "they agree", "spread_eV": 0.57, "spread_as_percent_of_the_mean_size": 52}}, "explaining_quantities": {"about": "These are for the first supercell, and the charges that came out stable, except those whose energy is only an estimate. Each functional relaxes from the last one's structure, and stops once it's predicted to gain under 8 meV more (16 in r²SCAN, after its first step), so distances may be a few hundredths of an Å off its own minimum, or still the last one's. One k-point can split bonds that should be equal, by as much as 6% for a soft centre in a narrow gap, and so a splitting of that size doesn't show a real distortion. A guest's move off its site may be false too. Orbitals are Kohn–Sham ones at the supercell's one k-point, which misses the band edges, and count from that functional's own valence-band top with no correction for the cell's charge, so they aren't transition levels. The nearest atoms needn't all be bonded.", "host_band_edges_on_r²SCAN's_structure_with_the_mean_potentials_aligned": {"r²SCAN": {"valence_band_top_eV": 0.0, "conduction_band_bottom_eV": 0.39}, "HSE06": {"valence_band_top_eV": -0.14, "conduction_band_bottom_eV": 0.62}}, "host_static_permittivity_in_r²SCAN_principal_values": [17.6, 17.6, 17.6], "r²SCAN": {"moments_and_shares": "within VASP's atomic spheres", "nearest_atoms_of_the_replaced_atom_Å": {"Ge": [2.45, 2.45, 2.46, 2.46]}, "by_charge": {"+1": {"nearest_atoms_Å": {"Ge": [2.71, 2.8, 2.91, 2.92, 3.32, 3.33]}, "largest_move_of_a_host_atom_Å": 1.01, "the_cell's_moment_μB": 0, "highest_filled_orbital": {"eV": -0.44, "percent_on_the_guest": 2}, "lowest_empty_orbital": {"eV": 0.52, "percent_on_the_guest": 10}}, "-1": {"nearest_atoms_Å": {"Ge": [2.79, 2.86, 2.87, 2.97, 3.14, 3.16, 3.29]}, "largest_move_of_a_host_atom_Å": 1.63, "the_cell's_moment_μB": 0, "highest_filled_orbital": {"eV": -0.19, "percent_on_the_guest": 6}, "lowest_empty_orbital": {"eV": 0.87, "percent_on_the_guest": 27}}}}, "HSE06": {"moments_and_shares": "Hirshfeld's and Voronoi's, in our DFT code", "nearest_atoms_of_the_replaced_atom_Å": {"Ge": [2.45, 2.45, 2.46, 2.46]}, "by_charge": {"0": {"nearest_atoms_Å": {"Ge": [2.75, 2.86, 2.88, 2.88, 3.23, 3.24]}, "guest_off_its_site_Å": 1.1, "largest_move_of_a_host_atom_Å": 1.34, "the_cell's_moment_μB": 1, "moment_on_the_guest_μB": 0.06, "highest_filled_orbital": {"eV": -0.06, "percent_on_the_guest": 5}, "lowest_empty_orbital": {"eV": 0.46, "percent_on_the_guest": 6}}, "-1": {"nearest_atoms_Å": {"Ge": [2.79, 2.86, 2.87, 2.95, 3.14, 3.16, 3.29]}, "largest_move_of_a_host_atom_Å": 1.62, "the_cell's_moment_μB": 0, "highest_filled_orbital": {"eV": -0.24, "percent_on_the_guest": 4}, "lowest_empty_orbital": {"eV": 1.19, "percent_on_the_guest": 20}}}}, "DD-RSH-CAM": {"moments_and_shares": "Hirshfeld's and Voronoi's, in our DFT code", "nearest_atoms_of_the_replaced_atom_Å": {"Ge": [2.45, 2.45, 2.46, 2.46]}, "by_charge": {"0": {"nearest_atoms_Å": {"Ge": [2.75, 2.86, 2.88, 2.88, 3.21, 3.21]}, "guest_off_its_site_Å": 1.14, "largest_move_of_a_host_atom_Å": 1.36, "the_cell's_moment_μB": 1, "moment_on_the_guest_μB": 0.06, "highest_filled_orbital": {"eV": -0.04, "percent_on_the_guest": 5}, "lowest_empty_orbital": {"eV": 0.4, "percent_on_the_guest": 5}}, "-1": {"nearest_atoms_Å": {"Ge": [2.78, 2.85, 2.86, 2.95, 3.11, 3.13, 3.27]}, "largest_move_of_a_host_atom_Å": 1.64, "the_cell's_moment_μB": 0, "highest_filled_orbital": {"eV": -0.23, "percent_on_the_guest": 4}, "lowest_empty_orbital": {"eV": 1.03, "percent_on_the_guest": 22}}}}}, "structure": {"host": {"relaxed_in": "r²SCAN", "relaxed_by": "our DFT code", "origin_choice": 2, "cell": {"a": 5.676}, "sites": [["Ge", "8a", 0.125, 0.125, 0.125]], "starting_structure": "a measured one from the Crystallography Open Database"}, "defect_in_r²SCAN": {"supercell_vectors_Å": [[8.515, -8.515, 0.0], [8.515, 0.0, 8.515], [0.0, -8.515, 8.515]], "the_16_nearest_atoms_from_the_guest_by_charge_Å": {"+1": [["Ge", 1.9, -1.92, 0.21], ["Ge", -1.94, 1.93, 0.62], ["Ge", 1.33, 1.07, -2.36], ["Ge", -1.1, -1.35, -2.34], ["Ge", 0.1, 2.84, 1.71], ["Ge", -2.85, -0.12, 1.71], ["Ge", 3.04, -0.22, 1.63], ["Ge", 0.2, -3.05, 1.62], ["Ge", 1.51, 1.2, 2.98], ["Ge", -1.22, -1.53, 2.98], ["Ge", -2.72, 2.71, -1.5], ["Ge", 2.93, 2.63, -1.23], ["Ge", -2.65, -2.95, -1.24], ["Ge", 1.58, 4.12, 0.21], ["Ge", -4.13, -1.59, 0.2], ["Ge", 0.14, -0.15, 4.5]], "-1": [["Ge", -1.9, 1.98, 0.49], ["Ge", -1.74, -0.71, -2.16], ["Ge", 0.74, 1.78, -2.12], ["Ge", 1.82, -1.77, 1.54], ["Ge", -0.6, -2.29, 2.06], ["Ge", 2.31, 0.66, 2.05], ["Ge", 2.25, -2.21, -0.92], ["Ge", -3.38, 0.66, 1.98], ["Ge", -0.59, 3.45, 1.98], ["Ge", -2.0, -0.78, 3.42], ["Ge", 0.83, 2.06, 3.42], ["Ge", -3.32, -2.21, -0.93], ["Ge", 2.26, 3.38, -0.92], ["Ge", -1.97, -3.67, 0.54], ["Ge", 3.72, 2.03, 0.55], ["Ge", -0.57, -2.23, -3.68]]}}}, "notes": {"on all the methods": ["Charges from +1 to −3 were calculated, in a supercell of 54 atoms whose images lie 12.0 Å apart. There, at one mean-value k-point, away from Γ, VASP relaxed 70 defect structures with PBEsol, and then, with r²SCAN, the best at each charge that the defect held. A relaxation stops, often at its first step in the second functional, once it is predicted to gain under 4 meV more in the first or 8 meV in the second (16 after its first step), and that gain is counted. One that runs out of steps may have up to 50 meV left. The size correction (after Kumagai and Oba) uses a static permittivity of 17.6. Across a direct gap of only 0.35 eV that permittivity may be too large, and so the correction too small. Of the structures in PBEsol, 48 began from random distortions, at charges of +1, 0, −1 and −2, and six of these came to no usable end. Where PBEsol left other forms near the best there, the lowest few were relaxed in r²SCAN too. Last, four in PBEsol began from the best structure of a nearby charge. That stage found no clearly lower state that is counted. Its best at −3 was so far from stable in PBEsol that it was taken no further.", "At a charge of +1 and 0 the larger supercell changed the energy by far more than is usual, so the two cells may have relaxed to different structures, and the energies and levels there are less sure.", "Only the nearest neighbours are listed, so longer bonds may be left out.", "Every value leaves out spin–orbit coupling, which in r²SCAN narrows the host's gap by 0.09 eV (26%).", "The host was relaxed with its symmetry kept. On a coarser k-mesh that both codes took, VASP's gap with the supercell's PAW files differs from our DFT code's in HSE06 by −0.033 eV (−4.3%), and in DD-RSH-CAM by −0.028 eV (−4.0%).", "DD-RSH-CAM's share of exact exchange comes from the electronic permittivity in r²SCAN, and wasn't made self-consistent. Fitted to the screening in the random-phase approximation on r²SCAN's bands, its inverse range is 1.20 Å⁻¹.", "On r²SCAN's lattice Ge's conduction-band bottom lies at Γ in r²SCAN, and in HSE06 the valleys at Γ and L are level to within 0.01 eV. A shallow donor's estimate takes the mass at Γ, which is much lighter, so it is too shallow.", "The search can still miss a lower structure. In 91 settled defects of a random sample, twelve further random starting structures at each charge that they held lowered the least energy at some Fermi level by over 0.1 eV in 11, in r²SCAN's first supercell. The median of those falls was 0.4 eV (17% of the gap), and the largest 1.9 eV. Counting unstable charges too, 27 of 424 states fell by over 0.1 eV. This record's values include no such further random structures.", "To scale any error here, 0.1 eV is 13% of this crystal's gap in HSE06. The tests and other runs of ours that the methods' notes cite mostly used earlier builds of the programs."], "on r²SCAN": ["Aligned by the mean electrostatic potential, HSE06's valence-band top lies 0.14 eV below r²SCAN's, and its conduction-band bottom 0.23 eV above r²SCAN's, whose gap is 0.39 eV with the supercell's settings. Unless it is said below, a deep level stays put while those edges move, so its depth changes by that edge's shift.", "With r²SCAN, VASP also relaxed the states that are stable or nearly so in a larger supercell, of 128 atoms whose images lie 16.1 Å apart, and corrected them likewise. That changed their energies by +0.86 eV at +1, +0.50 eV at 0 and +0.42 eV at −1. In that cell they and the perfect crystal were last relaxed with four k-points in place of one, which by itself changed their energies by up to 0.45 eV, except that a state with a trapped or a widely spread carrier kept one, and takes that change from a state without it. The results include those changes, while the structures are the first cell's. Any other charge takes the change of the nearest one that was repeated. Counting from the valence-band top, the first cell alone gave (+1/−1) at 0.27 eV. A still larger cell might move (+1/−1) and the formation energy by up to as much again, either way.", "The level (+1/−1) takes more than one electron at once, but there the charge 0 lies 0.04 eV higher by a hydrogen-like estimate, so near that a negative U isn't shown.", "At a charge of −1, it has 7 Ge at 2.79 to 3.29 Å, where Ge had 4 Ge at 2.46 Å, and lies 1.1 Å off the site, and one Ge atom has moved 1.6 Å away from the defect's site. At a charge of +1, it has 4 Ge at 2.71 to 2.92 Å, where Ge had 4 Ge at 2.46 Å, and lies 1.2 Å off the site, and one Ge atom has moved 1.0 Å away from the defect's site.", "The level (+1/−1) lies so near the valence-band top that the charge +1 may not be stable. Where Y has a partly filled d shell, its levels are less sure, since r²SCAN misplaces such a shell.", "The chemical potentials rest on energies at 0 K in r²SCAN, by our DFT code, of the elements, the host and any competing phases, each relaxed within its symmetry and searched for lower magnetic states in small cells. Those phases were picked from lists of known and predicted crystals by earlier calculations and learned potentials' estimates, so one may have been missed. Unmeasured cells that seem to be only the host with a little of the guest weren't counted."], "on HSE06": ["Our DFT code then relaxed the perfect cell and four of the defect's structures in HSE06, on the same lattice. The perfect cell's atoms hardly moved. The valence-band top is the perfect cell's highest level, moved by HSE06's step from its k-point to the true top, and the gap of 0.8 eV is HSE06's by our DFT code.", "A carrier is widely spread in the hybrid. In so small a cell such a hole's exchange with itself and the size correction tend to make its level too deep, and it may really be shallow.", "At each structure's end our DFT code searched for a lower electronic state, with the net spin free. The atoms were held in that search, so it can miss a state that is lower only once they have moved. For the states that count it found none more than 0.03 eV lower.", "With r²SCAN, VASP also relaxed the states that are stable or nearly so in a larger supercell, of 128 atoms whose images lie 16.1 Å apart, and corrected them likewise. That changed their energies by +0.86 eV at +1, +0.50 eV at 0 and +0.42 eV at −1. In that cell they and the perfect crystal were last relaxed with four k-points in place of one, which by itself changed their energies by up to 0.45 eV, except that a state with a trapped or a widely spread carrier kept one, and takes that change from a state without it. HSE06 wasn't run in that cell, and its energies at those charges are given the same changes. A still larger cell might move a level by up to as much again, either way. Any other charge takes the change of the nearest one that was repeated.", "As the Fermi level rises through the gap, the defect's charge goes from 0 to −1. (0/−1) lies 0.07 eV above the valence-band top and 0.69 eV below the conduction-band bottom. No positive state was found to be stable in the gap (though the crossing (+1/0) lies only 0.04 eV inside the valence band).", "Counting from the valence-band top, the study from r²SCAN's energies, in the same gap, has (+1/−1) at 0.05 eV.", "At a charge of −1, it has 7 Ge at 2.79 to 3.29 Å, where Ge had 4 Ge at 2.46 Å, and lies 1.2 Å off the site, and one Ge atom has moved 1.6 Å away from the defect's site. At a charge of 0, with one unpaired electron, it has 6 Ge at 2.75 to 3.24 Å, where Ge had 4 Ge at 2.46 Å, and lies 1.1 Å off the site, and one Ge atom has moved 1.3 Å away from the defect's site.", "The defect's own relaxation in HSE06 gained 0.01 eV at +1, 0.01 eV at 0, 0.01 eV at −1 and 0.01 eV at −2. At a charge of 0 a carrier has a wide orbital, which in so small a cell gains up to 0.11 eV too much by exchange with itself, so it may be bound that much less."], "on DD-RSH-CAM": ["Our DFT code then relaxed the perfect cell and four of the defect's structures in DD-RSH-CAM, on the same lattice. The perfect cell's atoms hardly moved. The valence-band top is the perfect cell's highest level, moved by DD-RSH-CAM's step from its k-point to the true top, and the gap of 0.7 eV is DD-RSH-CAM's by our DFT code. DD-RSH-CAM's share of exact exchange falls from 100% at short range to 6% at long range, which is the inverse of the crystal's electronic permittivity, and is half way between at 0.4 Å.", "A carrier is widely spread in the hybrid. In so small a cell such a hole's exchange with itself and the size correction tend to make its level too deep, and it may really be shallow.", "At each structure's end our DFT code searched for a lower electronic state, with the net spin free. The atoms were held in that search, so it can miss a state that is lower only once they have moved. For the states that count it found none more than 0.03 eV lower.", "With r²SCAN, VASP also relaxed the states that are stable or nearly so in a larger supercell, of 128 atoms whose images lie 16.1 Å apart, and corrected them likewise. That changed their energies by +0.86 eV at +1, +0.50 eV at 0 and +0.42 eV at −1. In that cell they and the perfect crystal were last relaxed with four k-points in place of one, which by itself changed their energies by up to 0.45 eV, except that a state with a trapped or a widely spread carrier kept one, and takes that change from a state without it. DD-RSH-CAM wasn't run in that cell, and its energies at those charges are given the same changes. A still larger cell might move a level by up to as much again, either way. Any other charge takes the change of the nearest one that was repeated.", "As the Fermi level rises through the gap, the defect's charge goes from 0 to −1. (0/−1) lies 0.04 eV above the valence-band top and 0.67 eV below the conduction-band bottom. No positive state was found to be stable in the gap (though the crossing (+1/0) lies only 0.07 eV inside the valence band).", "Counting from the valence-band top, the study from r²SCAN's energies, in HSE06's gap of 0.8 eV, has (+1/−1) at 0.05 eV. That puts (+1/−1) 0.71 eV below HSE06's conduction-band bottom.", "At a charge of −1, it has 7 Ge at 2.78 to 3.27 Å, where Ge had 4 Ge at 2.46 Å, and lies 1.2 Å off the site, and one Ge atom has moved 1.6 Å away from the defect's site. At a charge of 0, with one unpaired electron, it has 6 Ge at 2.75 to 3.21 Å, where Ge had 4 Ge at 2.46 Å, and lies 1.1 Å off the site, and one Ge atom has moved 1.4 Å away from the defect's site.", "The defect's own relaxation in DD-RSH-CAM gained 0.02 eV at +1, 0.03 eV at 0, 0.01 eV at −1 and 0.02 eV at −2. At a charge of 0 a carrier has a wide orbital, which in so small a cell gains up to 0.10 eV too much by exchange with itself, so it may be bound that much less."]}, "run_times": ["HSE06 single point, with a search for lower states, in our DFT code (54 atoms): 10 s on one H200.", "HSE06 relaxation, with a search for lower states, in our DFT code (54 atoms): 12 s on one H200.", "HSE06 band edges of the host in our DFT code (2 atoms): 6 s on 16 vCPUs (AMD EPYC).", "HSE06 relaxation, with a search for lower states, in our DFT code, 4 runs (54 atoms): 189 to 441 s each on 8 vCPUs (AMD EPYC, Intel Xeon).", "DD-RSH-CAM single point, with a search for lower states, in our DFT code (54 atoms): 21 s on one H200.", "DD-RSH-CAM relaxation, with a search for lower states, in our DFT code (54 atoms): 12 s on one H200.", "DD-RSH-CAM band edges of the host in our DFT code (2 atoms): 5 s on 16 vCPUs (AMD EPYC).", "DD-RSH-CAM relaxation, with a search for lower states, in our DFT code, 4 runs (54 atoms): 322 to 589 s each on 8 vCPUs (AMD EPYC, Intel Xeon).", "HSE06 single point of a reference in our DFT code, 2 runs (2 atoms): 16 to 20 s each on 8 vCPUs (AMD EPYC).", "r²SCAN single point, with a search for lower states, in our DFT code, 3 runs (54 atoms): 26 to 89 s each on 8 vCPUs (AMD EPYC, Intel Xeon).", "r²SCAN single point of a reference in our DFT code, 2 runs (2 atoms): 4 to 18 s each on 8 vCPUs (AMD EPYC, Intel Xeon)."]}